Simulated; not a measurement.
{"formula": "IrPt2Ag", "space_group": "R-3m", "property": "Bader charges", "method": {"name": "r²SCAN, with Bader's analysis of the density", "program": "our DFT code", "known_error": "In our tests on over 100 crystals, our DFT code's and VASP's mean charges of an element differed by 0.01 e in the median, and by about 0.3 e at most, in perchlorates, where our DFT code's match a calculation with all the electrons."}, "notes": ["A Bader charge is not an oxidation state: in a salt it's usually smaller, and in an alloy it also counts how the atoms share the space.", "Our own script averages the atoms' charges, and gives any maximum of the density on a bond between two like atoms of a non-metal or metalloid to those atoms.", "Electrons between the atoms, as in an electride, count as an atom's unless the density has a maximum there.", "The values leave out spin–orbit coupling."], "values": {"mean_charges_e": {"Ir": 0.11, "Pt": -0.15, "Ag": 0.18}, "mean_basin_volumes_Å3": {"Ir": 14.7, "Pt": 16.0, "Ag": 14.8}}, "structure": {"cell": {"a": 2.766, "c": 27.83}, "sites": [["Ir", "3a", 0, 0, 0], ["Pt", "6c", 0, 0, 0.2533], ["Ag", "3b", 0, 0, 0.5]], "relaxed_in": "r²SCAN", "starting_structure": "a calculated one from the Alexandria database"}, "ground_state": {"method": "r²SCAN", "program": "our DFT code", "energy_above_hull_meV_per_atom": 92, "magnetic_order": "none"}, "run_times": {"this_property": ["Our DFT code, r²SCAN single point with Bader charges (4 atoms, 3,456 k-points): 28 s on 4 vCPUs (Intel Xeon)."]}}